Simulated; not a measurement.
{"formula": "Ba3Zr2O7", "space_group": "I4/mmm", "property": "point defect", "of": {"defect": "Nb on Zr's site"}, "method": {"name": "r²SCAN supercell at one k-point, searched from several starting structures in PBEsol, relaxed in VASP, given its energies by single points in our DFT code, corrected for its size, and set against HSE06's band edges", "program": "VASP 6.6.1 for the supercells' structures, with our DFT code for their energies, our DFT code for the band edges and the permittivity, and pydefect 0.10.1 for the correction", "known_error": "Twenty donors' levels were 0.15 eV from measured ones on average, but the seven deeper than 0.1 eV were 0.4 off and the worst 1.4; formation energies were 0.5 eV off for Schottky and Frenkel pairs, nearly all in halides, and a like calculation of neutral oxygen vacancies was 0.8 eV off. All those tests but the oxygen vacancies' had VASP's energies for the supercells, and not our DFT code's. The cells weren't relaxed again in our DFT code, which would usually change the energies only slightly."}, "notes": ["Charges from +1 to −1 were calculated, in a supercell of 108 atoms whose images lie 12.6 Å apart. There, at one mean-value k-point, away from Γ, VASP relaxed eleven defect structures with PBEsol, and then, with r²SCAN, the best at each charge that the defect held. A relaxation stops, often at its first step in the second functional, once it is predicted to gain under 4 meV more in the first or 8 meV in the second, and that gain is counted. One that runs out of steps may have up to 50 meV left. The size correction (after Kumagai and Oba) uses a static permittivity of 24 to 45 by axis.", "Where Nb has a partly filled d or f shell, its levels are less sure, since r²SCAN misplaces such a shell.", "The remaining notes are on the crystal's structure and ground state.", "The gap in r²SCAN is typically 20 to 30% too narrow, by our tests."], "caution": "Some of these results are doubtful; see the notes after them.", "values": {"host_band_gap_eV": 4.68, "stable_charges": [1, 0], "further_charges_may_be_stable": true, "transition_levels": [{"charges": "+1/0", "above_valence_band_eV": null, "below_conduction_band_eV": null}], "formation_energy_with_fermi_level_at_valence_band_top_eV": {"+1": -3.82, "0": null, "-1": 4.8}, "formation_energy_with_fermi_level_in_mid_gap_eV": -1.48, "growth_for_these_energies": {"favours_the_defect": "most", "chemical_potentials_from_elements_at_0_K_eV": {"Nb": -0.36, "Zr": -2.79}, "in_equilibrium_with": ["solid Ba₂ZrO₄ from the Materials Project", "solid BaNbO₃ from the Materials Project"]}, "unpaired_electrons": {"+1": 0, "0": 1}}, "structure": {"cell": {"a": 4.204, "c": 21.853}, "sites": [["Ba", "2a", 0, 0, 0], ["Ba", "4e", 0, 0, 0.186], ["Zr", "4e", 0, 0, 0.4027], ["O", "2b", 0, 0, 0.5], ["O", "4e", 0, 0, 0.307], ["O", "8g", 0, 0.5, 0.0962]], "relaxed_in": "r²SCAN", "starting_structure": "a calculated one from the Materials Project"}, "ground_state": {"method": "r²SCAN", "program": "our DFT code", "energy_above_hull_meV_per_atom": 0, "magnetic_order": "none"}, "notes_on_the_results": {"notes": ["Aligned by the mean electrostatic potential, HSE06's valence-band top lies 0.72 eV below r²SCAN's, and its conduction-band bottom 0.28 eV above r²SCAN's, whose gap is 3.69 eV with the supercell's settings. Unless it is said below, a deep level stays put while those edges move, so its depth changes by that edge's shift.", "The formation energies and levels are from single points in our DFT code with r²SCAN, at the same k-point, on the structures that VASP relaxed: the perfect cell's and the defect's at charges of +1, 0 and −1, and also as the trapped electron distorts it. The elements' energies are our DFT code's too, as the chemical potentials are. The structures, the spins, the orbitals that decide which states count and the relaxation that follows a capture are VASP's. So are r²SCAN's own gap and band edges above.", "It isn't known whether the defect can turn negative.", "At a charge of +1, it has 6 O at 2.00 to 2.04 Å, where Zr had 6 O at 2.09 to 2.13 Å. At a charge of 0 the defect has the localised electron. 74% of its orbital is on one Nb. The Nb's 6 bonds to O, of 2.00 to 2.04 Å, lengthen by between 0.00 and 0.08 Å.", "The following capture's numbers are only for information, and aren't settled, since the energy of one of its two charges isn't. At a charge of 0 the defect can capture a hole from the valence-band top, which frees 3.65 eV. The atoms then move, by 1.4 amu^½ Å in mass-weighted distance, and give 0.87 eV to phonons, so the emission peaks at 2.78 eV. Of that relaxation, 0.34 eV is the correction for the cell's size, mostly for the ions' polarisation beyond it. The motion and its forces are only those within the cell. By the forces that set off that motion, the phonons' mean energy is 80 meV, and so the Huang–Rhys factor is 11. That makes the band 0.62 eV wide at half its height in the cold, and 0.65 eV at 300 K. The two states' parabolas cross 2.2 eV up, which is the classical barrier to capture without light. Any error in HSE06's gap passes into these energies.", "At a charge of 0 the electron settles deeply on Nb, whose empty d levels r²SCAN may put far too low, so that charge's energy and levels aren't settled.", "These numbers aren't settled, and are only for information. With the Fermi level at the valence-band top, the formation energy came out at −0.17 eV at a charge of 0. A localised carrier's energy is from an orbital of the distorted cell without it, and moves with its band edge from r²SCAN to HSE06. Counted from the valence-band top, the runs put the level (+1/0) at 3.65 eV.", "O₂ is taken as no richer than at 1000 K and 1 bar, and all else is at 0 K. With the Fermi level less than 3.82 eV above the valence-band top its energy is below zero, so it would form until it had pushed the Fermi level back.", "Only the nearest neighbours are listed, so longer bonds may be left out. HSE06 often makes so wide a gap too narrow, by a few tenths of an eV or, in the widest, by over 2 eV, so levels may lie further from one edge or both than is given, and one just inside the true gap may be missed. The edges' error also passes into the formation energies of charged states, and of those with a shallow or localised carrier."]}, "run_times": {"this_property": ["Our DFT code, r²SCAN single point, 6 runs: from 7 s (12 atoms, 64 k-points) to 6.3 min (108 atoms, 1 k-point, spin-polarised, charged cell) on 4 vCPUs (Intel Xeon), summing to 16 min.", "Our DFT code, HSE06 single point with band energies (12 atoms, 25 k-points, bands at 5 k-points): 49 s on 16 vCPUs (AMD EPYC).", "Our DFT code, r²SCAN single point with band energies, 2 runs (12 atoms, 147 k-points): 11 s (bands at 4 k-points) and 37 s (bands at 19 k-points) on 4 vCPUs.", "Our DFT code, r²SCAN DFPT Γ-point phonons, permittivity and Born charges with their ground state (12 atoms, 64 k-points, further k-points of its own for the field's response): 58 s on 4 vCPUs (AMD EPYC).", "pydefect, finite-size charge corrections, 19 runs: 2 to 6 s each on 4 vCPUs, summing to 56 s.", "Its runs, timed or not, include those on the perfect crystal, and any on an element, but not those behind its hull of competing phases."]}}